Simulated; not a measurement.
{"formula": "C10H9BrRu", "space_group": "P2_1/m", "property": "band gap", "method": {"name": "HSE06, without phonons or spin–orbit coupling, but for the values that name the coupling", "program": "dft", "known_error": "In our tests on crystals of molecules or rare-gas atoms, HSE06's gap was 2 to 4.6 eV narrower than our G₀W₀'s and 3.8 narrower than one measured band gap, though 0.3 above one edge of absorption."}, "notes": ["If this gap lies between the filled and the empty d levels of Ru, excitations within that shell can absorb light far below it.", "HSE06's band edges were sought on its k-mesh, at points where the ground state's bands lie at or near their edges, and where its own levels pointed to a narrower gap. So a place that symmetry doesn't fix is usually taken from those bands, and is only rough.", "Coordinates of k are in the reciprocal axes of the conventional cell."], "values": {"band_gap_eV": 5.12, "gap_type": "indirect, but nearly direct", "valence_top_at": "zone-boundary point k = (0.5, 0, 0)", "conduction_bottom_at": "near k = (0.3, 0, 0.01)", "least_direct_gap_eV": 5.13, "least_direct_gap_at": "near k = (0.3, 0, 0.01)", "band_gap_with_spin_orbit_eV": 5.08}, "structure": {"cell": {"a": 6.997, "b": 8.861, "c": 7.26, "beta": 108.83}, "sites": [["Ru", "2e", 0.2311, 0.25, 0.4922], ["C", "2e", 0.3544, 0.25, 0.8036], ["C", "2e", 0.471, 0.25, 0.3623], ["C", "4f", 0.0307, 0.1693, 0.6491], ["C", "4f", 0.1485, 0.1694, 0.1912], ["C", "4f", 0.2321, 0.1183, 0.7456], ["C", "4f", 0.348, 0.1195, 0.297], ["H", "2e", 0.6296, 0.25, 0.4462], ["H", "4f", 0.021, 0.0972, 0.1223], ["H", "4f", 0.0977, 0.596, 0.412], ["H", "4f", 0.283, 0.003, 0.7746], ["H", "4f", 0.3977, 0.0037, 0.3219], ["Br", "2e", 0.6323, 0.25, 0.9511]], "relaxed_in": "r²SCAN+rVV10", "starting_structure": "a measured one from the Crystallography Open Database"}, "ground_state": {"method": "r²SCAN+rVV10", "program": "dft", "energy_above_hull_meV_per_atom": 219, "band_gap_eV": 3.87, "magnetic_order": "none"}, "notes_on_the_results": {"notes": ["At their nearest, the two edges' k-points lie 0.19 Å⁻¹ apart.", "The gap with spin–orbit coupling is HSE06's, less the 0.04 eV that the coupling takes from the gap in r²SCAN on this structure."]}, "run_times": {"this_property": ["HSE06 single point with band energies (42 atoms, 20 k-points, bands at 11 k-points): 35 s on 16 vCPUs (AMD EPYC).", "r²SCAN single point (42 atoms, 24 k-points): 11 s on 4 vCPUs (AMD EPYC).", "r²SCAN single point (42 atoms, 90 k-points): 10 s on 16 vCPUs (AMD EPYC).", "r²SCAN single point with band energies, 3 runs (42 atoms, 24 k-points): from 8 s (bands at 10 k-points) to 13 s (bands at 67 k-points) on 16 vCPUs (AMD EPYC), summing to 32 s.", "r²SCAN+SOC single point with band energies (42 atoms, 24 k-points, with a search for the band edges over many further k-points): 23 s on 16 vCPUs (AMD EPYC).", "Together these used 27 vCPU-minutes.", "Of these, the runs added for a study of the band edges with spin–orbit coupling (methods run: r²SCAN, r²SCAN+SOC) used 18 vCPU-minutes.", "A calculation may also rest on runs that weren't added for it."]}}